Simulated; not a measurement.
{"material": "RuAl(110) on Y₂SiO₅(−111) (X2 oxyorthosilicate structure)", "family": "metal films on ceramics with which they would react", "design": {"metal": "RuAl(110)", "substrate": "Y2SiO5(-111)"}, "interface": "RuAl(110) on Y₂SiO₅(−111) (X2 oxyorthosilicate structure)", "metal_structure": "caesium chloride", "model": "A clean film on a clean face, at 0 K. It is strained to a common cell with at least six of its atoms to a layer, and never to a smaller one or a multiple of that, even where the two lattices match, so it usually meets the face at many different sites. The work of adhesion is the work to part them, or twice the metal's surface energy if that is less. The contact angle follows from it by the Young–Dupré equation.", "method": "r²SCAN+rVV10 with PAW at 450 eV, in the DFT code. The learned potential PET-MAD searched for the face's reconstruction and the film's placing, and DFT relaxed the lowest that it found, with the ceramic's lower half held and the film's outer layers rigid. There is no dipole correction. Each material's crystal and surface energy, and an insulator's band edges, were calculated once beforehand, and aren't among this design's timed runs.", "check_against_measurements": {"summary": "This method failed its check. On 45 pairs that would react, changes in the work of adhesion were 1.3 J/m² from those of liquid drops, mostly read at second hand, where 0.45 was allowed and predicting none gives 0.94. Under half of the large changes had the right sign. The drops' works were divided by 0.78, for temperature. A real drop lies on the products of its reaction, while this film lies on the unreacted crystal. The angle was not scored, and the height and any barrier are unchecked.", "properties": {}}, "warnings": ["The film is perfectly ordered, and none of its elements is let gather at a face. Its contact angle is only formal."], "work_of_adhesion_J_per_m2": 1.25, "work_to_part_J_per_m2": 1.25, "work_to_part_before_sides_relax_J_per_m2": 1.85, "work_to_part_by_PET_MAD_J_per_m2": 1.0, "given_back_as_sides_relax_J_per_m2": {"film": 0.16, "ceramic": 0.43}, "contact_angle_degrees": 122, "metal_surface_energy_J_per_m2": 2.7, "ceramic_surface_energy_mean_of_both_faces_J_per_m2": 1.4, "first_layer_above_highest_ceramic_atom_angstrom": 1.77, "first_layer_to_nearest_ceramic_atom": {"Al–O": {"least_angstrom": 1.87, "mean_angstrom": 2.91, "film_atoms": 6, "film_atoms_near_the_least": 2, "near_means_within_angstrom": 0.35}, "Al–Y": {"least_angstrom": 3.02, "mean_angstrom": 3.57, "film_atoms": 6, "film_atoms_near_the_least": 2, "near_means_within_angstrom": 0.35}, "Al–Si": {"least_angstrom": 2.93, "mean_angstrom": 4.18, "film_atoms": 6, "film_atoms_near_the_least": 1, "near_means_within_angstrom": 0.35}, "Ru–O": {"least_angstrom": 2.1, "mean_angstrom": 2.79, "film_atoms": 6, "film_atoms_near_the_least": 2, "near_means_within_angstrom": 0.35}, "Ru–Y": {"least_angstrom": 2.63, "mean_angstrom": 3.26, "film_atoms": 6, "film_atoms_near_the_least": 1, "near_means_within_angstrom": 0.35}, "Ru–Si": {"least_angstrom": 3.16, "mean_angstrom": 4.35, "film_atoms": 6, "film_atoms_near_the_least": 2, "near_means_within_angstrom": 0.35}}, "in_the_top_angstrom_of_a_cell_of_the_bare_face": "4 O and 2 Y", "area_angstrom2": 75.7, "film_principal_strains": [0.0681, -0.0572], "angle_as_laid_between_film_shortest_in_plane_bond_and_face_shortest_repeat_degrees": 38.4, "k_mesh": [3, 3, 1], "electron_barrier_with_HSE06_edges_eV": 2.69, "ceramic_HSE06_gap_on_its_mesh_eV": 6.59, "barrier_range_over_the_middle_atoms_eV": 0.56, "barrier_definition": "The bulk's HSE06 conduction edge, lined up on the electrostatic potential at the slab's middle atoms, less the slab's r²SCAN+rVV10 Fermi level. The range is the span of those atoms' line-ups. That span is between single sites of a thin, relaxed slab, and isn't the mean's error. In 173 test designs the innermost atoms alone moved the mean by at most about 0.25 eV.", "bulk_HSE06_and_r2SCAN_edges_seconds_on_16_CPUs": 223, "crystals": ["Y₂SiO₅ is indexed in C2/c, with a = 14.403 Å, b = 6.693 Å, c = 10.373 Å, β = 122.2°, as DFT relaxed it. It started from the Crystallography Open Database's entry 1542007, which PET-MAD relaxed first.", "RuAl is indexed in Pm-3m, with a = 2.977 Å, as DFT relaxed it. It started from the Crystallography Open Database's entry 1527371, which PET-MAD relaxed first."], "structure_relaxed_by_PET_MAD": {"cell_angstrom": [[0.085, 7.94, 0.0], [-9.538, 0.0, 0.0], [0.0, 0.0, 29.921]], "elements": ["O", "O", "Y", "O", "O", "Y", "O", "Si", "O", "Y", "Y", "O", "O", "O", "Si", "O", "O", "Si", "O", "O", "O", "Y", "Y", "O", "Si", "O", "Y", "O", "O", "Y", "O", "O", "O", "O", "Y", "O", "O", "Y", "O", "Si", "O", "Y", "Y", "O", "O", "O", "Si", "O", "O", "Si", "O", "O", "O", "Y", "Y", "O", "Si", "O", "Y", "O", "O", "Y", "O", "O", "Al", "Al", "Al", "Al", "Al", "Al", "Ru", "Ru", "Ru", "Ru", "Ru", "Ru", "Al", "Al", "Al", "Al", "Al", "Al", "Ru", "Ru", "Ru", "Ru", "Ru", "Ru", "Al", "Al", "Al", "Al", "Al", "Al", "Ru", "Ru", "Ru", "Ru", "Ru", "Ru", "Al", "Al", "Al", "Al", "Al", "Al", "Ru", "Ru", "Ru", "Ru", "Ru", "Ru"], "positions_angstrom": [[-7.999, 5.93, 5.5], [-3.49, 0.671, 5.676], [-0.515, 5.414, 5.823], [-5.55, 6.91, 6.27], [-6.074, 1.439, 6.547], [-7.879, 0.114, 6.346], [-2.186, 4.026, 6.318], [-4.835, 0.364, 6.511], [-0.557, 7.296, 6.732], [-6.557, 5.156, 7.059], [-1.949, 1.122, 7.151], [-9.173, 1.95, 7.126], [-9.205, 4.611, 7.642], [-4.619, 4.204, 7.642], [-2.986, 4.218, 7.715], [-4.214, 0.438, 8.06], [-7.638, 6.921, 8.176], [-8.74, 3.122, 8.179], [-7.147, 3.366, 8.405], [-2.71, 2.829, 8.592], [-2.463, 5.534, 8.537], [-0.366, 6.321, 9.042], [-5.153, 2.339, 9.008], [-1.608, 0.215, 9.237], [-7.025, 7.272, 9.664], [-9.395, 2.911, 9.652], [-3.55, 7.168, 9.814], [-5.685, 6.387, 9.869], [-6.86, 0.904, 9.85], [-1.734, 2.018, 10.497], [-8.217, 6.623, 10.564], [-3.86, 1.212, 10.728], [-5.647, 3.334, 10.984], [-1.196, 5.738, 11.185], [-7.761, 2.488, 11.151], [-2.646, 3.575, 11.892], [-3.732, 6.047, 11.806], [-5.842, 5.296, 11.918], [-0.141, 1.484, 12.021], [-2.414, 5.153, 12.112], [-7.837, 4.258, 12.495], [-4.374, 2.178, 12.613], [-9.053, 6.082, 12.679], [-6.96, 6.951, 13.17], [-6.714, 1.72, 13.021], [-2.418, 1.253, 13.48], [-0.797, 1.325, 13.497], [-1.95, 5.484, 13.66], [-5.008, 4.173, 13.749], [-6.472, 0.342, 13.911], [-4.855, 0.328, 14.023], [-0.357, 7.77, 14.058], [-0.213, 2.482, 14.477], [-7.615, 3.274, 14.578], [-2.904, 7.321, 14.782], [-8.8, 5.183, 14.876], [-4.655, 4.331, 15.349], [-7.278, 0.688, 15.272], [-1.244, 4.205, 15.46], [-3.313, 3.502, 15.741], [-4.411, 5.871, 15.876], [-8.763, 7.164, 15.841], [-6.003, 3.697, 15.995], [-1.552, 6.398, 16.332], [-10.578, 9.761, 18.137], [-10.761, 13.659, 18.071], [-13.91, 9.628, 18.19], [-13.798, 13.744, 17.867], [-17.104, 9.721, 18.211], [-16.92, 13.644, 18.304], [-9.06, 11.765, 18.098], [-9.094, 7.688, 18.379], [-12.357, 11.541, 17.936], [-12.166, 7.862, 18.029], [-15.48, 11.631, 18.052], [-15.553, 7.739, 18.078], [-10.708, 11.702, 20.174], [-10.792, 7.719, 20.275], [-13.838, 11.687, 20.157], [-13.865, 7.719, 20.15], [-17.003, 11.703, 20.247], [-16.997, 7.719, 20.288], [-9.107, 9.74, 20.251], [-9.094, 13.663, 20.231], [-12.282, 9.726, 20.212], [-12.271, 13.654, 20.1], [-15.454, 9.718, 20.236], [-15.342, 13.666, 20.203], [-10.689, 9.713, 22.316], [-10.646, 13.683, 22.316], [-13.868, 9.713, 22.316], [-13.825, 13.683, 22.316], [-17.047, 9.713, 22.316], [-17.004, 13.683, 22.316], [-9.078, 11.698, 22.316], [-9.12, 7.728, 22.316], [-12.257, 11.698, 22.316], [-12.299, 7.728, 22.316], [-15.436, 11.698, 22.316], [-15.478, 7.728, 22.316], [-10.667, 11.698, 24.421], [-10.71, 7.728, 24.421], [-13.846, 11.698, 24.421], [-13.889, 7.728, 24.421], [-17.026, 11.698, 24.421], [-17.068, 7.728, 24.421], [-9.099, 9.713, 24.421], [-9.056, 13.683, 24.421], [-12.278, 9.713, 24.421], [-12.236, 13.683, 24.421], [-15.457, 9.713, 24.421], [-15.415, 13.683, 24.421]]}, "structure_relaxed_by_DFT": {"cell_angstrom": [[0.085, 7.94, 0.0], [-9.538, 0.0, 0.0], [0.0, 0.0, 29.921]], "elements": ["O", "O", "Y", "O", "O", "Y", "O", "Si", "O", "Y", "Y", "O", "O", "O", "Si", "O", "O", "Si", "O", "O", "O", "Y", "Y", "O", "Si", "O", "Y", "O", "O", "Y", "O", "O", "O", "O", "Y", "O", "O", "Y", "O", "Si", "O", "Y", "Y", "O", "O", "O", "Si", "O", "O", "Si", "O", "O", "O", "Y", "Y", "O", "Si", "O", "Y", "O", "O", "Y", "O", "O", "Al", "Al", "Al", "Al", "Al", "Al", "Ru", "Ru", "Ru", "Ru", "Ru", "Ru", "Al", "Al", "Al", "Al", "Al", "Al", "Ru", "Ru", "Ru", "Ru", "Ru", "Ru", "Al", "Al", "Al", "Al", "Al", "Al", "Ru", "Ru", "Ru", "Ru", "Ru", "Ru", "Al", "Al", "Al", "Al", "Al", "Al", "Ru", "Ru", "Ru", "Ru", "Ru", "Ru"], "positions_angstrom": [[-7.999, 5.93, 5.5], [-3.49, 0.671, 5.676], [-0.515, 5.414, 5.823], [-5.55, 6.91, 6.27], [-6.074, 1.439, 6.547], [-7.879, 0.114, 6.346], [-2.186, 4.026, 6.318], [-4.835, 0.364, 6.511], [-0.557, 7.296, 6.732], [-6.557, 5.156, 7.059], [-1.949, 1.122, 7.151], [-9.173, 1.95, 7.126], [-9.205, 4.611, 7.642], [-4.619, 4.204, 7.642], [-2.986, 4.218, 7.715], [-4.214, 0.438, 8.06], [-7.638, 6.921, 8.176], [-8.74, 3.122, 8.179], [-7.147, 3.366, 8.405], [-2.71, 2.829, 8.592], [-2.463, 5.534, 8.537], [-0.366, 6.321, 9.042], [-5.153, 2.339, 9.008], [-1.608, 0.215, 9.237], [-7.025, 7.272, 9.664], [-9.395, 2.911, 9.652], [-3.55, 7.168, 9.814], [-5.685, 6.387, 9.869], [-6.86, 0.904, 9.85], [-1.734, 2.018, 10.497], [-8.217, 6.623, 10.564], [-3.86, 1.212, 10.728], [-5.641, 3.33, 10.962], [-1.191, 5.746, 11.156], [-7.754, 2.489, 11.156], [-2.642, 3.584, 11.864], [-3.727, 6.049, 11.791], [-5.842, 5.293, 11.906], [-0.123, 1.47, 11.996], [-2.404, 5.16, 12.093], [-7.83, 4.266, 12.465], [-4.358, 2.182, 12.615], [-9.049, 6.087, 12.673], [-6.95, 6.945, 13.152], [-6.707, 1.715, 13.014], [-2.391, 1.256, 13.437], [-0.769, 1.324, 13.48], [-1.916, 5.489, 13.631], [-5.025, 4.168, 13.708], [-6.453, 0.332, 13.897], [-4.832, 0.315, 13.97], [-0.332, 7.774, 14.053], [-0.177, 2.49, 14.441], [-7.578, 3.295, 14.554], [-2.878, 7.331, 14.768], [-8.784, 5.181, 14.841], [-4.628, 4.318, 15.3], [-7.236, 0.655, 15.276], [-1.234, 4.201, 15.426], [-3.286, 3.48, 15.644], [-4.366, 5.854, 15.808], [-8.729, 7.14, 15.827], [-5.974, 3.7, 15.966], [-1.533, 6.399, 16.326], [-10.608, 9.761, 18.141], [-10.777, 13.638, 18.049], [-13.946, 9.626, 18.14], [-13.776, 13.759, 17.8], [-17.096, 9.709, 18.193], [-16.977, 13.648, 18.287], [-9.067, 11.736, 18.093], [-9.122, 7.714, 18.366], [-12.355, 11.539, 17.932], [-12.193, 7.855, 18.035], [-15.501, 11.664, 18.06], [-15.561, 7.711, 18.07], [-10.718, 11.692, 20.146], [-10.837, 7.718, 20.254], [-13.86, 11.686, 20.114], [-13.887, 7.722, 20.135], [-17.039, 11.702, 20.226], [-16.991, 7.718, 20.263], [-9.124, 9.708, 20.242], [-9.119, 13.686, 20.21], [-12.304, 9.732, 20.187], [-12.289, 13.645, 20.089], [-15.471, 9.728, 20.204], [-15.366, 13.66, 20.173], [-10.709, 9.713, 22.267], [-10.667, 13.683, 22.267], [-13.888, 9.713, 22.267], [-13.846, 13.683, 22.267], [-17.068, 9.713, 22.267], [-17.025, 13.683, 22.267], [-9.098, 11.698, 22.267], [-9.141, 7.728, 22.267], [-12.278, 11.698, 22.267], [-12.32, 7.728, 22.267], [-15.457, 11.698, 22.267], [-15.499, 7.728, 22.267], [-10.688, 11.698, 24.372], [-10.731, 7.728, 24.372], [-13.867, 11.698, 24.372], [-13.91, 7.728, 24.372], [-17.046, 11.698, 24.372], [-17.089, 7.728, 24.372], [-9.12, 9.713, 24.372], [-9.077, 13.683, 24.372], [-12.299, 9.713, 24.372], [-12.256, 13.683, 24.372], [-15.478, 9.713, 24.372], [-15.436, 13.683, 24.372]]}, "notes_on_the_results": {"warnings": ["By PET-MAD's energies of known phases, these two would react, by 0.10 eV an atom. This is their contact before any new phase has grown."]}, "run_times": ["search of a film's placings with PET-MAD (112 atoms): 115 s on 16 vCPUs (AMD EPYC).", "r²SCAN+rVV10 relaxation of a slab, 5 runs (48 to 112 atoms): 66 to 342 s each on 16 vCPUs (AMD EPYC, Intel Xeon).", "r²SCAN+rVV10 levels of a slab (112 atoms): 79 s on 16 vCPUs (Intel Xeon)."]}